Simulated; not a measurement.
{"formula": "K5Y2Si4O13F", "space_group": "P2_1/m", "property": "point defect", "of": {"defect": "S on F's site"}, "method": {"name": "HSE06 supercell at one k-point, with the atoms held where r²SCAN left them after a search in PBEsol, and corrected for its size", "program": "VASP 6.6.1, with our DFT code for the band gap and the permittivities, and pydefect 0.10.1 for the correction"}, "notes": ["Charges from +1 to −1 were calculated, in a supercell of 100 atoms whose images lie 9.2 Å apart. There, at one mean-value k-point, away from Γ, VASP relaxed ten defect structures with PBEsol, and then, with r²SCAN, the best at each charge that the defect held. A relaxation stops, often at its first step in the second functional, once it is predicted to gain under 4 meV more in the first or 8 meV in the second, and that gain is counted. One that runs out of steps may have up to 50 meV left. The size correction (after Kumagai and Oba) uses a static permittivity of 8.1 to 11.4 by axis.", "Each charge's spin was chosen at a k-point that splits degenerate levels, and in PBEsol unless another came close there, so a higher one may be the true one. Only the nearest neighbours are listed, so longer bonds may be left out.", "The remaining notes are on the crystal's structure and ground state.", "The gap in r²SCAN is typically 20 to 30% too narrow, by our tests."], "caution": "Some of these results are doubtful; see the notes after them.", "values": {"host_band_gap_eV": 6.17, "stable_charges": [1, 0, -1], "transition_levels": [{"charges": "+1/0", "above_valence_band_eV": 0.45, "below_conduction_band_eV": 5.72}, {"charges": "0/-1", "above_valence_band_eV": 2.03, "below_conduction_band_eV": 4.15}]}, "structure": {"cell": {"a": 7.145, "b": 5.779, "c": 17.972, "beta": 92.45}, "sites": [["K", "2e", 0.0246, 0.25, 0.2502], ["K", "2e", 0.2932, 0.25, 0.6838], ["K", "2e", 0.2984, 0.25, 0.4949], ["K", "2e", 0.6284, 0.25, 0.8049], ["K", "2e", 0.7687, 0.25, 0.0107], ["Y", "2e", 0.0944, 0.25, 0.8691], ["Y", "2e", 0.8303, 0.25, 0.6099], ["Si", "2e", 0.2129, 0.25, 0.0766], ["Si", "2e", 0.4615, 0.25, 0.3261], ["Si", "2e", 0.5836, 0.25, 0.168], ["Si", "2e", 0.8362, 0.25, 0.4166], ["O", "2e", 0.1806, 0.25, 0.9865], ["O", "2e", 0.431, 0.25, 0.2343], ["O", "2e", 0.446, 0.25, 0.0917], ["O", "2e", 0.6891, 0.25, 0.3413], ["O", "2e", 0.7195, 0.25, 0.4921], ["O", "4f", 0.0441, 0.5161, 0.5929], ["O", "4f", 0.1268, 0.0179, 0.1126], ["O", "4f", 0.2931, 0.5173, 0.8283], ["O", "4f", 0.3739, 0.0146, 0.3558], ["F", "2e", 0.9592, 0.25, 0.742]], "relaxed_in": "r²SCAN", "starting_structure": "a calculated one from the Materials Project"}, "ground_state": {"method": "r²SCAN", "program": "our DFT code", "energy_above_hull_meV_per_atom": 0, "magnetic_order": "none"}, "notes_on_the_results": {"notes": ["VASP then ran HSE06 on three of the defect's structures and on the perfect cell, with the atoms held. Those are the states that were stable in r²SCAN or might become so, and the hybrid hasn't tested any other charge. The valence-band top is the perfect cell's highest level, moved by r²SCAN's step from its k-point to the true top, and the gap of 6.2 eV is HSE06's by our DFT code.", "As the Fermi level rises through the gap, the defect's charge goes from +1 to 0, then −1. (+1/0) lies 0.45 eV above the valence-band top and 5.72 eV below the conduction-band bottom. (0/−1) lies 2.03 eV above the valence-band top and 4.15 eV below the conduction-band bottom.", "Counting from the valence-band top, the study from r²SCAN's energies, in the same gap, has (+1/0) at 0.81 eV; (0/−1) at 2.09 eV.", "At a charge of −1, it has 2 Y at 2.63 Å and 4 K at 2.95 to 3.02 Å, where F had 2 Y at 2.44 to 2.51 Å and 4 K at 2.65 to 2.90 Å, and lies 0.3 Å off the site, and one K atom has moved 0.8 Å away from the defect's site. At a charge of 0, with one unpaired electron and 76% of the atoms' spin on one S, it has 2 Y at 2.73 to 2.77 Å, 4 K at 2.99 to 3.10 Å and 2 O at 3.20 Å, where F had 2 Y at 2.44 to 2.51 Å, 4 K at 2.65 to 2.90 Å and 2 O at 3.12 Å, and lies 0.4 Å off the site, and one K atom has moved 0.9 Å away from the defect's site. At a charge of +1, with two unpaired electrons and 55% of the atoms' spin on one S, it has 2 Y at 2.77 Å, 4 K at 3.05 to 3.10 Å and 4 O at 3.12 to 3.24 Å, where F had 2 Y at 2.44 to 2.51 Å, 4 K at 2.65 to 2.90 Å and 4 O at 3.12 to 3.17 Å, and lies 0.3 Å off the site, and one K atom has moved 0.9 Å away from the defect's site.", "In the study in r²SCAN, the last hole at a charge of +1 is bound hardly more deeply, if at all, than one that traps itself in the perfect crystal, which gains 0.89 eV with its self-interaction avoided. So it may belong or pass to the host, and that charge may not be stable. HSE06 often makes so wide a gap too narrow, by a few tenths of an eV or, in the widest, by over 2 eV, so levels may lie further from one edge or both than is given, and one just inside the true gap may be missed."], "on_the_method": {"known_error": "Only two deep acceptors' levels were checked, which were 0.06 and 0.13 eV deeper than measured."}}, "run_times": {"this_property": ["Our DFT code, r²SCAN single point (50 atoms, 12 k-points): 25 s on 4 vCPUs (AMD EPYC).", "Our DFT code, HSE06 single point (50 atoms, 8 k-points): 61 s on 32 vCPUs (AMD EPYC).", "Our DFT code, r²SCAN single point with band energies (50 atoms, 24 k-points, bands at 4 k-points): 12 s on 16 vCPUs (AMD EPYC).", "Our DFT code, r²SCAN DFPT Γ-point phonons, permittivity and Born charges with their ground state (50 atoms, 12 k-points, further k-points of its own for the field's response): 2.6 min on 16 vCPUs (AMD EPYC).", "pydefect, finite-size charge corrections, 11 runs: 2 to 3 s each on 4 vCPUs, summing to 24 s.", "Its runs, timed or not, include those on the perfect crystal, and the semilocal search for the defect's structures."]}}